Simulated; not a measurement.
{"formula": "C12H9I2N3Pb", "space_group": "Cc", "property": "relaxed structure and formation energy", "method": {"name": "r²SCAN+rVV10", "program": "our DFT code", "known_error": "On molecular and organic crystals with hydrogen in our tests, none with a Hubbard U, it put 14 formation energies 0.1 eV per atom below their measured enthalpies, and made volumes 5% too small, on average. Its competing phases and elements may have used any of our builds. Put on one zero, their energies agreed within 0.13 meV per atom in nine of ten, but about one magnetic run in fifty ended in another state."}, "notes": ["The values with spin–orbit coupling rest on a further run, with no atom moved. All the others leave it out. In our tests on six compounds, our DFT code and VASP differed by 0.01 eV per atom on average in the coupling's effect on the formation energy.", "The hull is built from a list of measured and predicted phases of these elements, in the same method. Most of those were relaxed by a learned potential and then loosely by DFT, which in a few left the potential's cell as it was.", "Without spin–orbit coupling, which lowers free atoms of Tl, Pb, Bi and Po, the cohesive energy is too high.", "The formation energy leaves out zero-point energy, which matters with so much hydrogen, and in our tests those of compounds rich in N–H bonds lay 0.06 to 0.19 eV per atom below their measured enthalpies.", "An organic compound can lie far above the hull and still keep, since its bonds change only over high barriers.", "The groups are judged by their atoms' distances, and leave out bonds to metals.", "A label such as C1 counts that element's sites, in the structure's order.", "The formation energy is relative to fcc Pb, graphite, N₂ molecules, H₂ molecules and solid I₂.", "Our list of phases has no other structure of this formula, so none was compared."], "caution": "Some of these results are doubtful; see the notes after them.", "structure": {"cell": {"a": 9.89, "b": 19.403, "c": 8.159, "beta": 115.74}, "sites": [["Pb", "4a", 0.0049, 0.0427, 0.0054], ["C", "4a", 0.0188, 0.3407, 0.0823], ["C", "4a", 0.0345, 0.7869, 0.5939], ["C", "4a", 0.057, 0.277, 0.1857], ["C", "4a", 0.1179, 0.2752, 0.3765], ["C", "4a", 0.1369, 0.1529, 0.3661], ["C", "4a", 0.1574, 0.2132, 0.4671], ["C", "4a", 0.339, 0.2935, 0.0269], ["C", "4a", 0.365, 0.353, 0.1338], ["C", "4a", 0.3749, 0.2303, 0.1101], ["C", "4a", 0.4371, 0.2258, 0.302], ["C", "4a", 0.4656, 0.289, 0.3989], ["C", "4a", 0.4669, 0.1624, 0.3953], ["N", "4a", 0.0326, 0.4014, 0.1683], ["N", "4a", 0.0765, 0.1529, 0.1861], ["N", "4a", 0.4277, 0.3506, 0.3138], ["H", "4a", 0.0097, 0.4456, 0.0964], ["H", "4a", 0.0824, 0.4064, 0.3048], ["H", "4a", 0.1355, 0.3224, 0.4546], ["H", "4a", 0.171, 0.1033, 0.4335], ["H", "4a", 0.2046, 0.2101, 0.6141], ["H", "4a", 0.2898, 0.2991, 0.8803], ["H", "4a", 0.3328, 0.4034, 0.0711], ["H", "4a", 0.3541, 0.1831, 0.0313], ["H", "4a", 0.4425, 0.115, 0.3171], ["I", "4a", 0.2585, 0.0444, 0.862], ["I", "4a", 0.2531, 0.4469, 0.6624]], "relaxed_in": "r²SCAN+rVV10", "before_relaxation": {"source": "a measured one from the Crystallography Open Database", "space_group": "Cc", "cell": {"a": 10.178, "b": 19.652, "c": 8.185, "beta": 116.79}, "sites": [["Pb", "4a", 0, 0.045, 0], ["C", "4a", 0.026, 0.3395, 0.0894], ["C", "4a", 0.0359, 0.7858, 0.5994], ["C", "4a", 0.057, 0.2769, 0.1914], ["C", "4a", 0.123, 0.2761, 0.3854], ["C", "4a", 0.131, 0.1543, 0.3654], ["C", "4a", 0.164, 0.2151, 0.4754], ["C", "4a", 0.338, 0.2913, 0.0224], ["C", "4a", 0.361, 0.3498, 0.1264], ["C", "4a", 0.374, 0.232, 0.1164], ["C", "4a", 0.437, 0.2254, 0.3064], ["C", "4a", 0.462, 0.2876, 0.3994], ["C", "4a", 0.471, 0.1611, 0.4044], ["N", "4a", 0.036, 0.4007, 0.1564], ["N", "4a", 0.073, 0.1558, 0.1874], ["N", "4a", 0.4274, 0.3482, 0.3134], ["H", "4a", 0.0091, 0.4352, 0.0843], ["H", "4a", 0.0695, 0.4064, 0.2725], ["H", "4a", 0.1371, 0.3164, 0.451], ["H", "4a", 0.1529, 0.1122, 0.4236], ["H", "4a", 0.211, 0.213, 0.6024], ["H", "4a", 0.299, 0.2927, 0.8957], ["H", "4a", 0.3315, 0.3915, 0.0677], ["H", "4a", 0.3553, 0.1921, 0.0484], ["H", "4a", 0.4564, 0.1204, 0.3406], ["I", "4a", 0.2425, 0.0479, 0.8486], ["I", "4a", 0.2582, 0.4524, 0.6514]]}}, "values": {"formation_energy_eV_per_atom": -0.096, "energy_above_hull_meV_per_atom": 147, "cohesive_energy_eV_per_atom": 5.06, "band_gap_eV": 1.75, "gap_is_direct": false, "least_direct_gap_eV": 1.89, "density_g_per_cm3": 3.09, "volume_Å3_per_atom": 13.06, "magnetic_order": "none", "formation_energy_with_spin_orbit_eV_per_atom": -0.085, "band_gap_with_spin_orbit_eV": 1.73, "least_direct_gap_with_spin_orbit_eV": 1.88, "covalent_groups_of_non_metals_per_formula_unit": {"C12H9N3": 1}, "dimensions_of_bonding": 1, "is_polar": true, "nearest_neighbours_Å": {"N–H": 1.01, "C–H": 1.08, "C–N": 1.32, "C–C": 1.37, "Pb–N": 2.51, "H–I": 2.78}, "neighbours": {"Pb": "2 N at 2.51 and 2.52 Å (66° apart) and 4 I at 3.19 to 3.38 Å", "C1, C2 and C11": "1 N at 1.35 Å and 2 C at 1.38 to 1.45 Å", "C3 and C10": "3 C at 1.41 to 1.45 Å", "C4, C6, C7, C9 and C12": "1 H at 1.08 to 1.09 Å and 2 C at 1.37 to 1.41 Å (C–C–C 119 to 122°)", "C5 and C8": "1 H at 1.09 Å, 1 N at 1.32 Å and 1 C at 1.39 to 1.40 Å (N–C–C 122°)", "N1": "2 H at 1.01 Å (116° apart) and 1 C at 1.35 Å", "N2 and N3": "2 C at 1.32 to 1.35 Å (120° apart) and 1 Pb at 2.51 to 2.52 Å", "H1": "1 N at 1.01 Å, facing 1 I at 3.05 Å (N–H···I 121°)", "H2": "1 N at 1.01 Å, facing 1 I at 2.78 Å (N–H···I 166°)", "H3, H4, H5, H6, H7, H8 and H9": "1 C at 1.08 to 1.09 Å", "I1": "3 H (1 at 2.98, 1 at 3.06 and 1 at 3.12 Å) (bonded to other atoms) and 2 Pb at 3.19 and 3.36 Å (Pb–I–Pb 84°)", "I2": "1 H at 2.78 Å (bonded to another atom) and 2 Pb at 3.26 and 3.38 Å (Pb–I–Pb 83°)"}, "shortest_distances_of_other_pairs_Å": {"Pb–C": 3.36}, "lowest_mixture_of_other_formulas": [{"formula": "NH3", "space_group": "P2_13", "share_of_atoms": 0.444, "formation_energy_eV_per_atom": -0.365, "structure_is_from": "the Materials Project"}, {"formula": "C", "share_of_atoms": 0.444}, {"formula": "PbI2", "space_group": "P6_3mc", "share_of_atoms": 0.111, "formation_energy_eV_per_atom": -0.732, "structure_is_from": "the Materials Project"}], "energy_above_that_mixture_meV_per_atom": 147}, "measured": ["Measured at an unlisted temperature: a = 10.178 Å, b = 19.652 Å, c = 8.185 Å and β = 116.79° (Li et al., CrystEngComm, 2011; COD 7206604). The relaxed volume is 3.5% smaller. In the measured cell, the relaxed fractional coordinates put every atom but H within 0.17 Å of its measured place, and every H within 0.24 Å. A measured place of H is often rough, above all where it was found with X-rays, which hardly see H and put it too near the atom that it is bonded to. One C atom's nearest N in the measured crystal lies at 1.31 Å, and in the relaxed one those two lie 1.35 Å apart. Either the calculation or the measurement may be at fault, since published coordinates are often much less sure than the cell."], "notes_on_the_results": {"notes": ["DFT reaches this structure both by itself and after a learned potential has taken the relaxation's first steps. No distortion of lower symmetry was looked for, except any that an order of spins or orbitals brings, so the crystal may be unstable against one.", "Through its 2 N and 4 I, Pb shares edges with 2 Pb. That count leaves out C.", "The strongest bonds, judged by their lengths, form chains, and the shortest contact between those is H–H at 2.61 Å. Between atoms other than H it is C–C at 3.17 Å.", "No moments survive from a start with parallel spins.", "The band gap is indirect, from the zone-boundary point k = (0, 1, 0) to a point near k = (0.05, 0, 0.41). The least direct gap lies at a point near k = (0.29, 1, −0.44). Here k is in the reciprocal axes of the conventional cell.", "Spin–orbit coupling narrows the gap in r²SCAN+rVV10 little, if at all. In our tests on such compounds of Pb, Bi or Po, that gap was typically 20 to 30% narrower than HSE06's, which may itself be too wide."]}, "run_times": {"relaxation_and_ground_state": ["The learned potential PET-MAD, first guess at the structure, which DFT may not use (54 atoms): 51 s on 4 vCPUs (AMD EPYC).", "Our DFT code, r²SCAN+rVV10 single point, 3 runs (54 atoms): from 10 s (12 k-points) to 24 s (16 k-points, spin-polarised) on 16 vCPUs (AMD EPYC), summing to 56 s.", "Our DFT code, r²SCAN+rVV10 relaxation, 5 runs (54 atoms): from 20 s (16 k-points, 2 steps) to 46 s (16 k-points, 11 steps) on 16 vCPUs (AMD EPYC), summing to 2.8 min.", "Our DFT code, r²SCAN+rVV10 single point with band energies, 3 runs (54 atoms, 16 k-points): from 31 s (bands at 39 k-points) to 59 s (bands at 62 k-points) on 16 vCPUs (AMD EPYC), summing to 2.2 min.", "Our DFT code, r²SCAN+rVV10+SOC single point with band energies (54 atoms, 12 k-points, bands at 13 k-points): 53 s on 16 vCPUs (AMD EPYC).", "Together these used 1.9 vCPU-hours."]}}